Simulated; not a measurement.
{"formula": "C5H5Ag2Cl2NS", "space_group": "P2_1/c", "property": "effective masses", "method": {"name": "r²SCAN+rVV10 without spin–orbit coupling or phonons, as the bare bands' conductivity masses, averaged over each edge's carriers at 300 K", "program": "The DFT code and BoltzTraP2 26.3.1"}, "notes": ["The layers lie in the ab plane.", "A carrier's mass is the harmonic mean over directions.", "The distance to the next band is the least at one k-point, among the states within 0.1 eV of the edge.", "A density-of-states mass gives the effective density of states at 300 K, and can lie under the conductivity mass where a band isn't parabolic.", "Coordinates of k are in the reciprocal axes of the conventional cell.", "The remaining notes are on the crystal's structure and ground state.", "r²SCAN+rVV10 puts Cu's and Ag's filled d levels too high, so such a compound's gap is typically 0.6 to 1.1 eV too narrow, and can close."], "caution": "Some of these results are doubtful; see the notes after them.", "values": {"electron_mass_mₑ": 6.2, "electron_masses_by_direction_mₑ": {"along a": 3.0, "normal to the ab plane": 8.3, "along b": 26}, "electron_mass_within_layers_mₑ": 5.5, "electron_density_of_states_mass_mₑ": 5.3, "effective_density_of_conduction_states_at_300_K_per_cm3": 3.1e+20, "conduction_bottom_at": "Γ", "distance_to_the_next_conduction_band_eV": 0.0, "hole_mass_mₑ": 11, "hole_masses_by_direction_mₑ": {"along b": 6.9, "at 15° from the normal to the bc plane": 12, "at 15° from c": 19}, "hole_mass_within_layers_mₑ": 9.0, "hole_density_of_states_mass_mₑ": 13, "effective_density_of_valence_states_at_300_K_per_cm3": 1.2e+21, "valence_top_at": "near k = (0.2, 0.37, −0.07)", "distance_to_the_next_valence_band_eV": 0.0}, "structure": {"cell": {"a": 4.169, "b": 10.313, "c": 19.041, "beta": 91.55}, "sites": [["Ag", "4e", 0.212, 0.1479, 0.4797], ["Ag", "4e", 0.2488, 0.6334, 0.5402], ["C", "4e", 0.0069, 0.6271, 0.2454], ["C", "4e", 0.027, 0.1782, 0.1317], ["C", "4e", 0.1184, 0.102, 0.1903], ["C", "4e", 0.1878, 0.7188, 0.8578], ["C", "4e", 0.3083, 0.699, 0.7924], ["N", "4e", 0.2193, 0.7241, 0.2382], ["H", "4e", 0.0516, 0.073, 0.302], ["H", "4e", 0.2632, 0.6558, 0.9006], ["H", "4e", 0.2881, 0.0235, 0.1841], ["H", "4e", 0.319, 0.7419, 0.1904], ["H", "4e", 0.4818, 0.6241, 0.7813], ["S", "4e", 0.1828, 0.1433, 0.0506], ["Cl", "4e", 0.2969, 0.5387, 0.0832], ["Cl", "4e", 0.3195, 0.1459, 0.8679]], "relaxed_in": "r²SCAN+rVV10", "starting_structure": "a measured one from the Crystallography Open Database"}, "ground_state": {"method": "r²SCAN+rVV10", "program": "dft", "energy_above_hull_meV_per_atom": 170, "magnetic_order": "none"}, "notes_on_the_results": {"notes": ["HSE06 puts the valence top at zone-boundary point k = (0, 0.5, 0), so the holes' masses may differ from these.", "A check of the slopes at some points suggests that the interpolation makes the holes about 11% too heavy."], "on_the_method": {"known_error": "We have no test on bands as narrow as its electrons' and holes', whose masses depend strongly on the functional, and whose real carriers often hop as small polarons."}}, "run_times": {"this_property": ["r²SCAN+rVV10 single point with band energies, 6 runs (64 atoms, 12 k-points): from 12 s (bands at 1 k-point) to 96 s (bands at 320 k-points) on 16 vCPUs, summing to 5.7 min.", "BoltzTraP2, band interpolation and Boltzmann transport (64 atoms, 10 bands, 281 irreducible k-points): 4 s on 4 vCPUs (AMD EPYC).", "Together these used 91 vCPU-minutes."]}}